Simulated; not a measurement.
{"formula": "Ba2LaZn2TaO8", "space_group": "P4/mmm", "property": "band gap", "method": {"name": "HSE06, without phonons or spin–orbit coupling, but for the values that name the coupling", "program": "dft", "known_error": "In our tests on 31 oxides and halides of Zn, Cd, Ga, In, Ge, Sn or Sb, HSE06's gap was nearly always narrower than the measured one, by 0.55 eV on average."}, "notes": ["The change that spin–orbit coupling makes to the gap is from HSE06 made self-consistent with it."], "structure": {"cell": {"a": 4.037, "c": 11.829}, "sites": [["Ba", "2g", 0, 0, 0.3032], ["La", "1a", 0, 0, 0], ["Zn", "2h", 0.5, 0.5, 0.1579], ["Ta", "1d", 0.5, 0.5, 0.5], ["O", "2e", 0, 0.5, 0.5], ["O", "2h", 0.5, 0.5, 0.3351], ["O", "4i", 0, 0.5, 0.1316]], "relaxed_in": "r²SCAN", "starting_structure": "a calculated one from the Open Quantum Materials Database"}, "values": {"band_gap_eV": 1.28, "gap_type": "indirect", "valence_top_at": "A", "conduction_bottom_at": "Γ", "least_direct_gap_eV": 2.92, "least_direct_gap_at": "Γ", "band_gap_with_spin_orbit_eV": 1.27, "least_direct_gap_with_spin_orbit_eV": 2.86}, "ground_state": {"method": "r²SCAN", "program": "dft", "energy_above_hull_meV_per_atom": 30, "band_gap_eV": 0.27, "band_gap_with_spin_orbit_eV": 0.26, "magnetic_order": "none"}, "run_times": {"this_property": ["HSE06 single point with band energies, 2 runs (14 atoms): 12 s (16 k-points, bands at 2 k-points) and 43 s (147 k-points, bands at 3 k-points) on 16 vCPUs (AMD EPYC).", "HSE06+SOC single point with band energies (14 atoms, 16 k-points, bands at 2 k-points): 69 s on 16 vCPUs (AMD EPYC).", "Together these used 33 vCPU-minutes."]}}